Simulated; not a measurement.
{"formula": "PbBrCl", "space_group": "R-3m", "property": "orbital make-up of the electronic states", "method": {"name": "r²SCAN+rVV10, with Löwdin's projections of the states", "program": "our DFT code", "known_error": "In our tests on 61 crystals, our DFT code and VASP agreed within 0.05 eV on a centre and 1 point on a share nine times in ten, but another choice of orbitals often changes a share by 10 to 60% of itself, and typically moves a centre by 0.1 eV, or by 0.3 for an early metal's d and 0.7 for a metal's p."}, "notes": ["Our DFT code projects the states on free atoms' orbitals, made orthogonal by Löwdin's method, and our own script averages over energy, so counts and shares are approximate.", "A shell's centre is the mean energy of the middle 80% of its filled states, over all its element's atoms, and its marks are the means around their 10% and 90% points. Its count includes its share of the bonds, so a formally empty shell has one too.", "Energies are from the valence-band top, and states are counted down to −17 eV. A shell may have gaps between its marks, so its centre is a mean and needn't be a level. Weight in a distant band can pull a mark far out, and the centre too.", "The shares of the highest filled and the lowest empty state are means over any states that are degenerate with them. Those within 0.3 eV can differ, since a flatter band nearby can outweigh that state.", "The rest of the states lies in shells that aren't named, such as most elements' outer s, or in no orbital, as between the atoms.", "These states are calculated without spin–orbit coupling, which would split Br 4p and Pb 6p.", "The remaining notes are on the crystal's structure and ground state.", "Without spin–orbit coupling, the gap in r²SCAN+rVV10 of a halide of Tl or Pb is typically about 10% too narrow.", "With spin–orbit coupling a gap in r²SCAN+rVV10 is usually too narrow, so it needn't be nearer the real one than the gap without."], "caution": "The crystal's structure or ground state is in some doubt; see the notes after the results.", "structure": {"cell": {"a": 4.395, "c": 35.242}, "sites": [["Pb", "3a", 0, 0, 0], ["Pb", "3b", 0, 0, 0.5], ["Br", "6c", 0, 0, 0.214], ["Cl", "6c", 0, 0, 0.3741]], "relaxed_in": "r²SCAN+rVV10", "starting_structure": "a calculated one from the Open Quantum Materials Database"}, "values": {"filled_shells": {"Pb 6s": {"electrons_per_atom": 2.0, "centre_eV": -6.21, "lower_mark_eV": -7.5, "upper_mark_eV": -0.4}, "Pb 6p": {"electrons_per_atom": 1.3, "centre_eV": null, "lower_mark_eV": null, "upper_mark_eV": -1.8}, "Br 4p": {"electrons_per_atom": 5.4, "centre_eV": -1.53, "lower_mark_eV": -3.1, "upper_mark_eV": -0.3}, "Cl 3p": {"electrons_per_atom": 5.5, "centre_eV": -2.04, "lower_mark_eV": -3.6, "upper_mark_eV": -0.7}}, "shares_within_0.3_eV_of_the_valence_band_top_percent": {"Br 4p": 74, "Pb 6s": 17, "Cl 3p": 8, "Pb 6p": 1, "the rest": 1}, "shares_within_0.3_eV_of_the_conduction_band_bottom_percent": {"Pb 6p": 84, "Cl 3p": 2, "Br 4p": 1, "the rest": 12}, "shares_of_the_highest_filled_state_percent": {"Br 4p": 78, "Pb 6s": 17, "Cl 3p": 4}, "shares_of_the_lowest_empty_state_percent": {"Pb 6p": 85, "the rest": 14}}, "ground_state": {"method": "r²SCAN+rVV10", "program": "our DFT code", "energy_above_hull_meV_per_atom": 86, "magnetic_order": "none"}, "notes_on_the_results": {"notes": ["Part of Pb 6p lies far down, among the s bands, which pull its lower mark down to −14.1 eV, and can pull its centre too, which comes out at −4.00 eV, so neither is given as a value.", "The remaining notes are on the crystal's structure and ground state.", "The crystal lies 86 meV per atom above another structure of this formula, one from the Materials Project in space group Pnma."]}, "run_times": {"this_property": ["Our DFT code, r²SCAN+rVV10 single point with density of states (6 atoms, 7×7×7 k-mesh, 15×15×15 k-mesh for the density of states): 13 s on 16 vCPUs (Intel Xeon)."]}}